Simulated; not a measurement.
{"formula": "Co3Ge2Si", "space_group": "P1", "property": "plasma frequency and Fermi velocity", "method": {"name": "r²SCAN", "program": "The DFT code and BoltzTraP2 26.3.1", "known_error": "In our tests on 28 metals, its plasma frequencies missed the measured ones by 13% in the median and were mostly too high, most of all in the magnets Fe and FeSn, at 1.7 and 2.6 times the measured."}, "notes": ["BoltzTraP2 interpolated the bands from 1002 irreducible k-points. The sums over the Fermi surface are at 300 K, without spin–orbit coupling. The plasma frequency is Drude's, unscreened. All electrons are taken to have one mean free path λ, which isn't calculated. Correlations that make electrons heavier are left out.", "The remaining notes are on the crystal's structure and ground state.", "r²SCAN puts the magnetic metals Cr, Fe and Co too low in energy beside many of their compounds, so one that has been made can seem unstable, most of all where that element is among its competing phases."], "values": {"plasma_frequency_eV": 0.92, "rms_fermi_velocity_1e5_m_per_s": 1.39, "resistivity_times_mean_free_path_1e-16_ohm_m2": 93.8, "lowest_plasma_frequency_eV": 0.89, "highest_plasma_frequency_eV": 0.94, "resistivity_times_mean_free_path_along_best_axis_1e-16_ohm_m2": 88.8, "resistivity_times_mean_free_path_along_worst_axis_1e-16_ohm_m2": 102}, "structure": {"cell": {"a": 4.512, "b": 4.517, "c": 13.544, "alpha": 90.41, "beta": 90.2, "gamma": 90.21}, "sites": [["Co", "1a", 0, 0, 0], ["Co", "1a", 0.0009, 0.0015, 0.6627], ["Co", "1a", 0.2785, 0.5075, 0.0699], ["Co", "1a", 0.2855, 0.5025, 0.3997], ["Co", "1a", 0.283, 0.504, 0.7352], ["Co", "1a", 0.4968, 0.7867, 0.9035], ["Co", "1a", 0.499, 0.7852, 0.5683], ["Co", "1a", 0.5016, 0.7868, 0.2318], ["Co", "1a", 0.7739, 0.2745, 0.4909], ["Co", "1a", 0.7726, 0.2762, 0.8271], ["Co", "1a", 0.7797, 0.2755, 0.1604], ["Co", "1a", 1.0015, 0.9949, 0.3258], ["Ge", "1a", 0.2975, 0.2973, 0.2268], ["Ge", "1a", 0.2973, 0.2974, 0.8962], ["Ge", "1a", 0.2996, 0.2967, 0.5605], ["Ge", "1a", 0.7935, 0.4849, 0.0036], ["Ge", "1a", 0.7949, 0.4821, 0.6683], ["Ge", "1a", 0.7978, 0.4816, 0.3322], ["Ge", "1a", 0.9796, 0.8005, 0.4989], ["Ge", "1a", 0.9782, 0.8025, 0.8347], ["Si", "1a", 0.4794, 0.9794, 0.3924], ["Si", "1a", 0.4776, 0.9814, 0.728], ["Si", "1a", 0.4793, 0.978, 0.0639], ["Si", "1a", 0.9801, 0.8046, 0.166]], "relaxed_in": "r²SCAN", "starting_structure": "a calculated one from the Materials Project"}, "ground_state": {"method": "r²SCAN", "program": "dft", "energy_above_hull_meV_per_atom": 79, "magnetic_order": "none"}, "notes_on_the_results": {"notes": ["The plasma frequency is 0.94 eV at 13° from [1−10], 0.93 at 33° from [11−1] and 0.89 at 9° from [111], with a root mean square of 0.92. On their own k-mesh, these sums have 0.19 states per eV and atom at the Fermi level.", "The resistivity times λ is 88.8 × 10⁻¹⁶ Ω m² at 8° from [1−10], 91.5 at 31° from [110] and 102 at 9° from [111], with a harmonic mean of 93.8."]}, "run_times": {"this_property": ["r²SCAN single point with band energies, 6 runs (24 atoms, 144 k-points): from 61 s (bands at 132 k-points) to 2.4 min (bands at 501 k-points) on 16 vCPUs (AMD EPYC), summing to 12 min.", "BoltzTraP2, band interpolation and Boltzmann transport, 3 runs (24 atoms, 12 bands): from 2 s (132 irreducible k-points) to 8 s (1,002 irreducible k-points) on 4 vCPUs (AMD EPYC), summing to 13 s.", "Together these used 3.2 vCPU-hours."]}}